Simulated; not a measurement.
{"step": "Al(CH3)2Cl* + TiBr4* → Al(CH3)2BrCl* + TiBr3*", "face": "γ-TiAl(110)", "about": "Part of a network of reactions for the thermal atomic layer deposition of TiAl on itself. The slab was cut from the crystal at rev-vdW-DF2's lattice (a = 2.808, c = 4.064 Å), and is 8.4 Å thick, with its lowest 57% of atoms held and Al outermost. Its indices are those of the usual four-atom cell, whose a is √2 times that one. In rev-vdW-DF2 it had the lowest surface energy, by only 1 to 3%, of 8 endings of 5 low-index faces that aren't polar, each in its smallest cell, at chemical potentials midway between those of the film's equilibria with its two neighbouring solids. In rev-vdW-DF2's tests of this slab with Cl, CO and an adatom, a finer k-mesh than the energies' moved an energy of adsorption by up to 0.02 eV (1.3%), a wider cell (where the site was the same) by 0.02 eV (1.4%), and more held layers by 0.09 eV (6.0%), where the percentages are of those energies' mean size. The film is taken to be this form of the crystal, though it may grow in another, or be amorphous. The clean slab has no moment in rev-vdW-DF2, but r²SCAN+rVV10 has a magnetic state that is 5 meV an atom lower, which isn't used.", "method": "Plane-wave PAW DFT in our DFT code. rev-vdW-DF2 made the structures and vibrations, from starts that learned potentials proposed, and r²SCAN+rVV10, optB88-vdW and RPBE are single points on those structures. optB88-vdW is close kin to rev-vdW-DF2, so their agreement shows little, and RPBE has no dispersion, so it binds large fragments too weakly. A star marks what is adsorbed. Each fragment is alone in its cell on a clean face, where a film that grows is crowded and rough. Energies are electronic, with no zero-point energy unless they say so. The slab is Al64Ti48, with its lowest 64 atoms held, in a cell of 1.83 nm² by 25 Å, with a dipole correction. Its k-mesh is 2×2 shifted for structures and 2×2 shifted for energies, which are extrapolated from a Gaussian smearing of 0.2 eV. Each energy had a search for lower electronic states. rev-vdW-DF2's also tested for a magnet, and the other methods have spin only where it found one. Wavenumbers are with the slab held still, so by the reduced mass the stretch of a bond to one of its atoms is too low, by up to about half where that atom is much the lighter. Reactants and products are each at their lowest found, and apart, from runs that aren't among those timed here. For a metal complex that any cycle doses, a whole silane, H2, O2, O3 and N2O, that is only among the forms in which it lands from the gas. Atoms count as bonded within 1.22 times the sum of their covalent radii plus 0.1 Å, and hollows of different stacking aren't told apart.", "search": "The learned potential PET-MAD began 36 scans and 80 guesses with the bonds half made, and refined the lowest, which it also tried at 24 other places. Another learned potential climbed from 32 copies of the lowest tops. DFT tried 2 of the lowest paths, and a lower one may exist. Moves between sites and conformers are taken to be faster than the step. One calculator jumped between all these structures, which is the likely cause of any warning on its trajectory's energy.", "known_errors": ["Against 15 barriers of small molecules on Ru, Rh, Ir and NiAl, derived from measurements (three are those of functionals that match molecular beams, one of them RPBE), the mean absolute error was 0.41 eV (46% of the mean size) in rev-vdW-DF2, 0.50 (55%) in r²SCAN+rVV10, 0.35 (39%) in optB88-vdW and 0.16 (18%) in RPBE. On average rev-vdW-DF2 put the 7 from the gas 0.56 eV (77%) too low, the 5 splittings on the surface 0.29 eV (31%) too low and the 3 recombinations 0.28 eV (22%) too high. In rev-vdW-DF2, 29 differences between them of over 0.2 eV (0.87 on average) were 58% off, and 86% had the right sign. So rev-vdW-DF2 missed our pass mark (0.2 eV and 25%, with differences under 50% off and 85% right in sign). RPBE met it. Trends between faces are barely tested. No measured case had a halogen, a precursor or a large ligand, or was on Mo or a silicide.", "In all 26 whole reactions that were checked against tabulated enthalpies (of metal halides, carbonyls and RuO₄), all four methods put the way from the gaseous precursor to the film too far uphill, by a mean 1.6 to 1.9 eV a molecule (47% to 57% of the mean size). Their spread doesn't show this error, and how it's shared among the steps is unknown.", "A random 162 steps were searched again on PET-MAD alone, about three times as hard and from another seed. In rev-vdW-DF2 its top was over 0.1 eV lower (about 14% of a typical barrier) in 24, and that much higher in 11. Only 10 of the lower ones were converged saddles that lead to the products, and those were at most 0.5 eV lower.", "As a test of the program alone, VASP made r²SCAN+rVV10 single points on the same structures for 1099 steps of smaller fragments without spin. Its barriers differed from our DFT code's by a mean 0.004 eV (0.6% of their mean size), and by at most 0.03."], "outcome": "On the lowest proposed path DFT couldn't converge this step's saddle, so the barrier is only an estimate, which may be too high or too low. The top is no stationary point: DFT relaxed it with its reacting coordinates held where PET-MAD's path was highest, and with springs on any other bond within the adsorbate that was about to part. ", "reaction_energy_eV": {"rev-vdW-DF2": 0.37, "r²SCAN+rVV10": 0.54, "optB88-vdW": 0.25, "RPBE": -0.01, "range": "0.55 eV, 188% of their mean size (0.29 eV without RPBE)", "signs": "too near zero to tell"}, "in_rev-vdW-DF2": {"apart": {"Al(CH3)2Cl*": "Al to 4 Al and 1 Ti; C to 1 Al; Cl to 1 Al", "TiBr4*": "Ti to 4 Al and 1 Ti; Br to 1 Al (×4)", "Al(CH3)2BrCl*": "Br to 1 Al; Cl to 1 Al", "TiBr3*": "Ti to 4 Al and 1 Ti; Br to 1 Al (×3)"}, "at_the_top": {"bonds_to_the_slab_Å": {"Al1–Al(s)": [2.64, 2.65, 3.02, 3.07], "Al1–Ti(s)": [2.87], "C2–Al(s)": [2.15], "C6–Al(s)": [2.34], "Cl10–Al(s)": [2.4], "Ti11–Ti(s)": [2.69], "Ti11–Al(s)": [2.86, 2.9, 2.92, 2.97], "Br12–Al(s)": [2.59], "Br13–Al(s)": [2.83], "Br14–Al(s)": [2.55], "Br15–Al(s)": [2.48]}, "own_bonds_Å": {"Al1–C2": 2.25, "Al1–C6": 2.13, "Al1–Cl10": 2.42, "Ti11–Br12": 2.53, "Ti11–Br13": 2.48, "Ti11–Br14": 2.61, "Al1–Br15": 2.72}, "bader_charge_e": -2.68, "bader_charges_e": {"Al1": 1.47, "C2": -0.89, "C6": -0.84, "Cl10": -0.87, "Ti11": 1.11, "Br12": -0.69, "Br13": -0.62, "Br14": -0.69, "Br15": -0.78}, "work_function_eV": {"clean": 4.27, "with_it": 4.59}, "d_band_centre_of_the_bonded_atoms_when_clean_eV": 1.13, "moment_of_the_cell_μB": 0.23, "largest_move_of_a_slab_atom_Å": 0.21}}, "notes": ["Whatever has over nine atoms other than H, or touched its own image, is in a wider cell than the rest. Each energy is taken against its own cell's clean slab.", "Past the top further bonds part, to give Al(CH3)2Br* + TiBr3* + Cl*, so the path doesn't end at the equation's products, and any backward rate follows only from detailed balance."], "doubts": ["Some of these results are doubtful; see the notes after them."], "notes_on_the_results": {"doubts": ["TiBr3* has a moment, but r²SCAN+rVV10 would make the whole slab a magnet. So that method ran without spin, and its energy includes rev-vdW-DF2's change with spin, of -0.00 eV.", "TiBr3* has a moment in RPBE that differs from rev-vdW-DF2's by over 2 μB, so that energy may include the slab's own magnetism.", "The top has a moment, but r²SCAN+rVV10 would make the whole slab a magnet. So that method ran without spin, and its energy includes rev-vdW-DF2's change with spin, of -0.01 eV.", "The top has a moment in RPBE that differs from rev-vdW-DF2's by over 2 μB, so that energy may include the slab's own magnetism.", "The top had the program's warning on its electronic state: unconfirmed state."]}, "run_times": ["a search for a fragment's poses with the learned potential PET-MAD (122 atoms): 1,283 s on 16 vCPUs (AMD EPYC).", "a search for a step's saddles with the learned potential PET-MAD (127 atoms): 6,247 s on 16 vCPUs (AMD EPYC).", "rev-vdW-DF2 search for a saddle and its ends in our DFT code, with the learned potential PET-MAD choosing the steps (127 atoms): 16,442 s on 16 vCPUs (Intel Xeon).", "rev-vdW-DF2 relaxation of a slab in our DFT code (112 atoms): 58 s on 16 vCPUs (AMD EPYC).", "rev-vdW-DF2 single point on a slab in our DFT code, with a search for lower electronic states, 4 runs (112 to 127 atoms): 33 to 1,103 s each on 16 vCPUs (AMD EPYC, Intel Xeon).", "r²SCAN+rVV10 single point on a slab in our DFT code, with a search for lower electronic states, 2 runs (112 to 127 atoms): 116 to 158 s each on 16 vCPUs (AMD EPYC).", "optB88-vdW single point on a slab in our DFT code, with a search for lower electronic states, 2 runs (112 to 127 atoms): 92 to 1,018 s each on 16 vCPUs (Intel Xeon).", "RPBE single point on a slab in our DFT code, with a search for lower electronic states, 2 runs (112 to 127 atoms): 26 to 889 s each on 16 vCPUs (AMD EPYC).", "searches for saddles and their ends with a learned potential, and not DFT (127 atoms): 45 s on one shared H100.", "rev-vdW-DF2 force constants of an adsorbate by finite differences in our DFT code, 3 runs (127 atoms): 1,134 to 4,177 s each on 16 vCPUs (AMD EPYC, Intel Xeon)."]}